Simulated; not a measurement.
{"material": "amorphous SiO₂/largely crystalline HfO₂ with an oxide layer of 75% Sr and 25% Sc", "family": "dipole layers between amorphous silica and largely crystalline hafnia", "design": {"dopant": "Sc", "codopant": "Sr", "share": 75}, "added_cations_1e14_per_cm2": {"Sc": 1.81, "Sr": 5.44}, "method": "Learned potentials made this structure. NEP89 quenched the two films, and PET-MAD relaxed them, and then, with every mass set to 25 u, melted the middle of the stack at 5000 K, held it at 3200 K for 4.5 ps, cooled it to 1400 K in 9 ps and then to 100 K, and relaxed it. r²SCAN in our DFT code at 500 eV (PAW, Γ point, dipole correction) then relaxed it for up to 12 steps, towards 0.12 eV/Å. Atoms tagged 0 stayed where the potentials put them, and those tagged 2 moved as one body. The undoped stacks' and crystalline oxides' values were calculated beforehand in our DFT code, with the same PAW files. A threshold shift is the vacuum step of a blank, which is the same stack with a layer of HfO₂, less this stack's.", "check_against_measurements": {"summary": "This method missed its check against measured shifts twice. At first, against the stack with no layer, only three of La, Al, Y, Mg and Sc had the right sign, where four were asked. The blank was brought in after that, and Ti, Ta, Sr and three lanthanides were tried, the last with Y standing in for them in the melt. Differences between layers were then 0.32 V off (root mean square), where 0.25 was allowed and predicting no change gives 0.44. Against the blank, ten of the 11 shifts were too negative, and two of the three measured as positive weren't reproduced. The most negative shift was about twice the largest reported for it, and for the four new elements with negative measured shifts, differences were no better than predicting none. So the check supports a large change's direction, and not its size. Most measured doses are unknown, and two values are inferred from abstracts. The other elements, and the gap, thickness and energy, are unchecked.", "properties": {"threshold shift": {"bar": "missed, with differences between layers 0.32 V off, where 0.25 was allowed and predicting no change gives 0.44, and two of three measured positive shifts not reproduced", "least_change_taken_as_resolved": "0.75 V"}}}, "limits": "There is no silicon channel, gate metal or fixed charge, and the layer was put at the interface by hand. The potentials have no explicit long-range electrostatics. PET-MAD's energies favour large dipoles more than r²SCAN's do, so it probably exaggerates differences between layers. The slab's free faces can set its gap. The melt's height is fixed by an assumed volume for each oxide, which the added thickness mostly repeats.", "zero_of_the_shifts": "The blank only adds HfO₂ to HfO₂, which should shift nothing, yet its vacuum step lies 0.26 ± 0.05 V from that of the stack with no layer, for an unknown cause. So the zero of these shifts is unsure by about that much, and those from the blank were mostly more negative than the measured ones.", "cells": 127, "threshold_shift_V": {"mean": -0.955, "standard_error": 0.077}, "added_thickness_angstrom": {"mean": 2.396, "standard_error": 0.026}, "slab_gap_r2SCAN_plus_HSE06_opening_eV": {"mean": 4.852, "standard_error": 0.046}, "energy_per_cation_from_crystalline_oxide_eV": {"mean": -0.837, "standard_error": 0.032}, "single_cells_shifts_V": [-0.27, 0.31, 0.07, -1.45, -2.66, -1.41, -0.97, -1.05, -0.88, -0.04, 0.1, -0.92, -0.48, -1.61, -1.59, -1.49, -1.05, -0.88, 0.07, -0.35, -1.66, -1.82, -1.45, -2.57, -1.33, 0.45, -1.16, -2.58, -1.2, -1.13, -0.36, -2.45, -1.54, -0.18, 0.32, -0.06, -1.75, -1.88, -1.1, -1.75, -1.82, -0.51, -1.32, -0.9, -1.05, -0.78, 0.4, -0.22, -2.01, -1.52, 0.46, -2.59, -0.99, -1.47, 0.42, -0.98, -0.96, -1.28, -0.88, -2.16, 0.08, -0.17, -1.17, -1.16, -1.04, 0.44, -0.85, -1.32, -2.5, -0.81, -1.95, -0.57, -0.45, -0.1, -1.84, -1.57, -1.56, -0.76, -1.32, -1.26, -2.63, -0.57, -0.92, -2.28, 0.69, -0.75, -0.57, 2.26, -1.53, -0.55, -1.11, -0.77, -0.06, 0.22, 0.06, -0.72, -0.71, -1.82, -1.56, -2.42, -1.14, 0.7, -1.35, 0.7, 0.02, -1.89, -0.94, -1.22, -0.42, -1.36, -1.52, -0.01, -1.34, -0.87, -2.38, -0.62, -1.43, -1.71, -0.47, -2.03, -0.65, -0.05, -0.63, -0.65, 0.3, -2.08, -0.76], "report": "Means over 127 cells, each ± its standard error. Learned potentials melted, quenched and relaxed them, and r²SCAN relaxed their middles further.\nLeft out: 1 because an atom of the melt reached an outer face.\nThreshold shift from the blank: −0.96 ± 0.08 V. Single cells scatter by 0.87 V, with quartiles of −1.53, −0.98 and −0.44 V.\nThat is a dipole of −0.35 ± 0.03 D for each added cation, counted positive where the hafnia's side is positive.\nFrom the stack with no layer, the shift would be −0.69 ± 0.08 V. The check against measurements didn't settle which zero is better.\nFormal ionic charges on the same atoms, with no electronic screening, would give −1.00 ± 0.33 V from the blank.\nIn 4 of the cells, HSE06 at fixed atoms moves the shift by +0.03 ± 0.02 V. That isn't included.\nMeasured with Sc alone, in other stacks: −0.05 V for a whole film of its oxide, with fixed charge taken out (Adachi et al., ECS Transactions 11(4), 157, 2007).\nMeasured with Sr alone, in other stacks: the most negative of five caps of unknown dose (Kirsch et al., Applied Physics Letters, 2008), whose shifts were 0.25 to 0.6 V in size (Sivasubramani et al., VLSI Symposium 2007).\nSc: effective coordination number 4.7, with Sc–O bonds of 2.06 Å. Of its oxygens, 44% also bind Si and 58% Hf. Its depths have a standard deviation of 1.9 Å.\nSr: effective coordination number 5.2, with Sr–O bonds of 2.53 Å. Of its oxygens, 56% also bind Si and 52% Hf. Its depths have a standard deviation of 2.0 Å.\nAgainst the stack with no layer, Si–O–Si bridges change by −1.9 ± 0.2 a cell, and oxygens on just one Si by +3.9 ± 0.4. Against the blank, whose HfO₂ itself opens about two bridges, they change by +0.2 ± 0.2 and −0.2 ± 0.4.\nThickness added to the stack with no layer: +2.40 ± 0.03 Å. The melt was held 2.47 Å taller, by an assumed 34.0 Å³ for each added cation with its oxygen, so this thickness mostly repeats an input.\nGap of the whole slab: 4.85 ± 0.05 eV, against 5.09 in the blank. It is r²SCAN's mean of 3.82 eV, plus the 1.03 eV that HSE06 adds in 4 of the cells.\nIn r²SCAN the highest filled state lies 94% on O, with 32% in the two unmelted outer layers. In r²SCAN the lowest empty state lies 52% on O, 29% on Hf, 11% on Si, with 58% in the two unmelted outer layers. A state's shares are as our DFT code divides it among the atoms, and another division would give other shares.\nEnergy to take in a cation from Sc₂O₃ (space group 206, relaxed in r²SCAN in VASP) and SrO (space group 225, relaxed in r²SCAN in VASP): −0.84 ± 0.03 eV. It includes what the fast quench leaves in the glass.\nr²SCAN's root mean square force on the melted atoms was 0.25 eV/Å before it relaxed them. The largest force left in a cell has a median of 0.10 eV/Å, and is at most 4.36.", "run_times": ["melt and quench of 2 cells with the learned potential PET-MAD, 64 runs (161 atoms): 1,983 to 5,101 s each on 4 vCPUs (AMD EPYC, Intel Xeon).", "r²SCAN relaxation in our DFT code, 127 runs (161 atoms): 94 to 748 s each on 16 vCPUs (AMD EPYC, Intel Xeon).", "HSE06 single point in our DFT code, 4 runs (161 atoms): 388 to 964 s each on 16 vCPUs (AMD EPYC, Intel Xeon)."]}